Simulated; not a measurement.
{"formula": "Na4FeO4", "space_group": "P-1", "property": "surface energy and band edges", "of": {"face": "(0 0 1)", "termination": "Na, with O at 0.37 Å beneath it as cut"}, "method": {"name": "r²SCAN+U (U = 2.5 eV on Fe) on a slab, with HSE06 for the band edges that are marked so", "program": "dft", "known_error": "Magnets with a gap are untested, and on ten faces of other crystals ionisation energies were on average 0.8 eV too low in r²SCAN and 0.4 eV off in HSE06, and up to 1.7 and 1.1 too low. No slab in those tests had a U."}, "notes": ["The slab was started in the crystal's magnetic order, and no other was tried at the face.", "The moments are sizes, for each element's outermost atoms, however deep those lie. Each is within a sphere whose radius is about 0.4 of its atom's shortest bond, so a change in that bond at the face changes the value by that alone.", "The cut breaks 26.0 Na–O (2.30 to 2.97 Å) bonds per nm², for the two new faces together.", "In the slab's middle, the orbitals that have a U started from the crystal's own filling. Near its faces they went on from a thinner slab's, which had started from that too. The free atoms were slightly shaken. The outer ions' other fillings weren't searched, and one may lie lower.", "The slab is bare and stoichiometric. A learned potential (PET-OMat) chose its cut and starting positions, from which r²SCAN+U relaxed it, with its middle held. A reconstruction may have been missed.", "The remaining notes are on the crystal's structure and ground state.", "In our tests on oxides, the gap in r²SCAN with a U missed measured ones by 0.5 eV on average, and was about as often too wide as too narrow.", "r²SCAN+U can choose the wrong magnetic order, or give one to a crystal that really has none."], "caution": "Some of these results are doubtful; see the notes after them.", "values": {"surface_energy_J_per_m2": 0.66, "ionisation_energy_eV": 3.87, "electron_affinity_eV": 2.81, "ionisation_energy_hse06_eV": 4.64, "electron_affinity_hse06_eV": 2.28, "gap_at_face_eV": 1.06, "tensile_surface_stress_averaged_over_directions_N_per_m": 0.3, "outer_atoms_move_out_from_slab_middle_A": {"Na": -0.24}, "moment_within_spheres_of_topmost_atoms_μB": {"Fe": 3.03}, "their_moment_within_spheres_in_the_crystal_μB": {"Fe": 3.06}}, "structure": {"cell": {"a": 5.728, "b": 5.734, "c": 8.14, "alpha": 72.28, "beta": 88.15, "gamma": 69.52}, "sites": [["Na", "2i", 0.2093, 0.0967, 0.3652], ["Na", "2i", 0.2295, 0.7504, 0.1655], ["Na", "2i", 0.2614, 0.2977, 0.9814], ["Na", "2i", 0.2774, 0.4519, 0.567], ["Fe", "2i", 0.2796, 0.9085, 0.748], ["O", "2i", 0.0297, 0.1888, 0.615], ["O", "2i", 0.0984, 0.7443, 0.8918], ["O", "2i", 0.4744, 0.0671, 0.7991], ["O", "2i", 0.4946, 0.3364, 0.3278]], "relaxed_in": "r²SCAN+U (U = 2.5 eV on Fe)", "starting_structure": "a measured one from the Crystallography Open Database", "slab": {"atoms": 108, "thickness_A": 23.2, "surface_cell": {"a": 5.73, "b": 10.87, "gamma": 80.9}}}, "ground_state": {"method": "r²SCAN+U", "program": "dft", "energy_above_hull_meV_per_atom": 0, "magnetic_order": "antiferromagnetic"}, "notes_on_the_results": {"notes": ["In HSE06 the crystal and the slab may have their open shells in different states, so its band edges are less sure.", "Another cut of this face gives 0.72 J/m²."]}, "run_times": {"this_property": ["The learned potential PET-OMat, first guess at the structure, which DFT may not use (36 atoms): 12 s on 4 vCPUs (AMD EPYC).", "The learned potential PET-OMat, screening and relaxations of candidate slabs, 5 runs: from 5 s (at most 96 atoms) to 11 min (at most 200 atoms, 13 faces) on 16 vCPUs (AMD EPYC), summing to 22 min.", "r²SCAN+U relaxation in a fixed cell, 13 runs (spin-polarised): from 29 s (36 atoms, 32 k-points, 5 steps) to 17 min (216 atoms, 4 k-points, cell with vacuum, 6 steps) on 16 vCPUs, summing to 71 min.", "r²SCAN+U relaxation in a fixed cell (288 atoms, 4 k-points, spin-polarised, cell with vacuum, 8 steps): 28 min on 32 vCPUs (Intel Xeon).", "r²SCAN+U single point, 18 runs (spin-polarised): from 7 s (36 atoms, 32 k-points) to 22 min (180 atoms, 6 k-points, cell with vacuum) on 16 vCPUs, summing to 76 min.", "r²SCAN+U single point (288 atoms, 6 k-points, spin-polarised, cell with vacuum): 16 min on 32 vCPUs (Intel Xeon).", "r²SCAN+U single point with band energies, 4 runs (spin-polarised): from 10 s (36 atoms, 16 k-points, bands at 1 k-point) to 45 min (216 atoms, 9 k-points, bands at 14 k-points, cell with vacuum) on 16 vCPUs, summing to 55 min.", "r²SCAN+U single point with band energies (288 atoms, 6 k-points, bands at 10 k-points, spin-polarised, cell with vacuum): 39 min on 32 vCPUs (Intel Xeon).", "HSE06 single point with band energies (36 atoms, 16 k-points, bands at 1 k-point, spin-polarised): 54 s on 16 vCPUs (Intel Xeon).", "HSE06 single point, out of memory, 2 runs (spin-polarised, cell with vacuum): 26 s (180 atoms, 2 k-points) and 2.0 min (144 atoms, 4 k-points) on 16 vCPUs.", "HSE06 single point, 2 runs (72 atoms, 6 k-points, spin-polarised, cell with vacuum): 85 to 88 min each on 32 vCPUs (Intel Xeon).", "Together these used 198 vCPU-hours.", "These runs were for 5 cuts of its faces together."]}}